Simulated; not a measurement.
{"formula": "WSe2", "space_group": "P6_3/mmc", "property": "point defect", "of": {"defect": "Sn on Se's site"}, "method": {"name": "DD-RSH-CAM supercell at one k-point, with the atoms relaxed from where r²SCAN+rVV10 left them after a search in PBEsol, and corrected for its size, with r²SCAN+rVV10's changes of energy in a larger supercell of 114 atoms", "program": "VASP 6.6.1, with our DFT code for the band gap and the permittivities, and pydefect 0.10.1 for the correction", "known_error": "This sort of defect wasn't checked systematically, but donors' levels deeper than 0.1 eV were 0.4 eV from measured ones on average, and anion vacancies' 0.2 eV; those tests had no larger supercell and no relaxation in the hybrid. This method failed a later check on impurities of many sorts, though it would have passed without the cases in Ge. It missed 6 of 24 measured levels, and we allowed at most a fifth. With each missed one put at a band edge, it was off by 19% of the gap on average, and a guess of mid-gap by 28%. That leaves out 82 more, which it hadn't settled or hadn't been run for. Of the 17 in hosts other than Ge it missed 3, and was off by 14%, against that guess's 25%."}, "notes": ["Charges from +2 to −2 were calculated, in a supercell of 54 atoms whose images lie 9.9 Å apart. There, at one mean-value k-point, away from Γ, VASP relaxed 19 defect structures with PBEsol, and then, with r²SCAN+rVV10, the best at each charge that the defect held. A relaxation stops, often at its first step in the second functional, once it is predicted to gain under 4 meV more in the first or 8 meV in the second, and that gain is counted. One that runs out of steps may have up to 50 meV left. The size correction (after Kumagai and Oba) uses a static permittivity of 6.4 to 14.6 by axis.", "Each charge's spin was chosen at a k-point that splits degenerate levels, and in PBEsol unless another came close there, so a higher one may be the true one. Only the nearest neighbours are listed, so longer bonds may be left out.", "The remaining notes are on the crystal's structure and ground state.", "The gap in r²SCAN+rVV10 is typically 20 to 30% too narrow, by our tests."], "caution": "Some of these results are doubtful; see the notes after them.", "values": {"host_band_gap_eV": 1.52, "stable_charges": [1, 0, -1, -2], "transition_levels": [{"charges": "+1/0", "above_valence_band_eV": 0.12, "below_conduction_band_eV": 1.39}, {"charges": "0/-1", "above_valence_band_eV": 0.7, "below_conduction_band_eV": 0.82}, {"charges": "-1/-2", "above_valence_band_eV": 1.15, "below_conduction_band_eV": 0.37}], "capture_of_a_carrier": {"charge_before": 0, "captures": "electron", "zero_phonon_line_eV": 0.82, "relaxation_energy_eV": 0.14, "mean_phonon_energy_meV": 15, "huang_rhys_factor": 9.8, "classical_barrier_to_nonradiative_capture_eV": 0.8, "emission_peak_if_radiative_eV": 0.68, "emission_width_at_300_K_eV": 0.21}}, "structure": {"cell": {"a": 3.3, "c": 13.149}, "sites": [["W", "2c", "1/3", "2/3", 0.25], ["Se", "4f", "1/3", "2/3", 0.6233]], "relaxed_in": "r²SCAN+rVV10", "starting_structure": "a measured one from the Crystallography Open Database"}, "ground_state": {"method": "r²SCAN+rVV10", "program": "our DFT code", "energy_above_hull_meV_per_atom": 0, "magnetic_order": "none"}, "notes_on_the_results": {"notes": ["VASP then relaxed the perfect cell and five of the defect's structures in DD-RSH-CAM, on the same lattice but without dispersion forces. The perfect cell's atoms moved by up to 0.02 Å, which gained 0.21 eV, and the defect's structures were given the same moves beforehand. The valence-band top is the perfect cell's highest level, moved by r²SCAN's step from its k-point to the true top. The gap of 1.52 eV is DD-RSH-CAM's by our DFT code on r²SCAN's structure, plus the 0.02 eV by which relaxing widened it at the cell's k-point. These values leave out spin–orbit coupling, which narrows the ground state's gap by 0.08 eV. DD-RSH-CAM's share of exact exchange falls from 100% at short range to 8% at long range, which is the inverse of the crystal's electronic permittivity, and is half way between at 0.4 Å. Where a band edge is made of d levels whose shell isn't full, DD-RSH-CAM's gap can be far too wide: by 1 to 3 eV in the monoxides from MnO to NiO (Liu et al., 2020, J. Phys.: Condens. Matter 32, 015502). In our tests it is 0.7 eV too wide in TiO₂, whose shell is empty, and in LiCoO₂, whose cobalt has no moment, it is 6.5 eV where HSE06 gives 4.2.", "With r²SCAN+rVV10, VASP also relaxed the states that are stable or nearly so in a larger supercell, of 114 atoms whose images lie 14.4 Å apart, and corrected them likewise. That changed their energies by 0.00 eV at +1, +0.01 eV at 0, −0.01 eV at −1 and −0.05 eV at −2. DD-RSH-CAM wasn't run in that cell, and its energies at those charges are given the same changes.", "As the Fermi level rises through the gap, the defect's charge goes from +1 to 0, then −1, then −2. (+1/0) lies 0.12 eV above the valence-band top and 1.39 eV below the conduction-band bottom. (0/−1) lies 0.70 eV above the valence-band top and 0.82 eV below the conduction-band bottom. (−1/−2) lies 1.15 eV above the valence-band top and 0.37 eV below the conduction-band bottom.", "Counting from the valence-band top, the study from r²SCAN+rVV10's energies, in HSE06's gap of 1.5 eV, has (+1/0) at 0.10 eV; (0/−1) at 0.63 eV; (−1/−2) at 1.07 eV. That puts (+1/0) 1.40 eV, (0/−1) 0.87 eV and (−1/−2) 0.43 eV below HSE06's conduction-band bottom.", "At a charge of −2, it has 3 W at 2.80 Å and 6 Se at 3.31 Å, where Se had 3 W at 2.51 Å and 6 Se at 3.30 Å, and lies 0.4 Å off the site. At a charge of −1, with one unpaired electron and 60% of the atoms' spin on two W, it has 3 W at 2.83 to 2.87 Å and 8 Se at 3.29 to 3.45 Å, where Se had 3 W at 2.51 Å and 6 Se at 3.30 Å, and lies 0.4 Å off the site. At a charge of 0, with two unpaired electrons and 85% of the atoms' spin on three W and one Sn, it has 3 W at 2.91 to 2.95 Å and 9 Se at 3.31 to 3.38 Å, where Se had 3 W at 2.51 Å and 6 Se at 3.30 Å, and lies 0.5 Å off the site. At a charge of +1, with one unpaired electron and 45% of the atoms' spin on one W, it has 3 W at 2.96 to 3.04 Å and 9 Se at 3.26 to 3.37 Å, where Se had 3 W at 2.51 Å and 6 Se at 3.30 Å, and lies 0.7 Å off the site.", "The defect's own relaxation in DD-RSH-CAM gained 0.06 eV at +2, 0.01 eV at +1, 0.01 eV at 0, 0.01 eV at −1 and 0.01 eV at −2.", "At a charge of 0 the defect can capture an electron from the conduction-band bottom, which frees 0.82 eV. The atoms then move, by 2.3 amu^½ Å in mass-weighted distance, and give 0.14 eV to phonons, so the emission peaks at 0.68 eV. By the forces that set off that motion, the phonons' mean energy is 15 meV, and so the Huang–Rhys factor is 9.8. That makes the band 0.11 eV wide at half its height in the cold, and 0.21 eV at 300 K. The two states' parabolas cross 0.80 eV up, which is the classical barrier to capture without light. Any error in DD-RSH-CAM's gap passes into these energies. Stiff modes rule the phonons' mean energy, so the Huang–Rhys factor is a lower bound. This hybrid's light wasn't checked against measurement.", "In r²SCAN another spin lay about as low at a charge of 0. The hybrid wasn't run with that spin, so such a charge may be more stable than it seems here.", "The functionals r²SCAN+rVV10, HSE06 and DD-RSH-CAM agree that this defect can turn positive (a donor level) or negative (an acceptor level), and that it is stable at a charge of +1, 0, −1 and −2. A level counts here however deep it is, and needn't dope the crystal. Of the levels that can be compared, (−1/−2) differs most: r²SCAN+rVV10, HSE06 and DD-RSH-CAM put it 71%, 74% and 76% of the way up their gaps, and differ by 5% of the gap. These results aren't independent: each hybrid starts from r²SCAN+rVV10's structures and spins and tries no other charge, and r²SCAN+rVV10 takes HSE06's band edges.", "Across a series of dopants on Se's site in this crystal, r²SCAN+rVV10 and HSE06 mostly agree on the trend of the levels that both give as values. Among 6 dopants, 19 pairs of those levels have the same charges and lie at least 5% of the gap apart in some functional, and both put 18 of these pairs in the same order. That leaves out any level that one of them doesn't settle, on which they may agree less. On whether a dopant can turn positive, negative, both or neither anywhere in the gap, they agree for 8 of the 8 whose stable charges both give. DD-RSH-CAM has too few of those levels to be compared."]}, "run_times": {"this_property": ["Our DFT code, r²SCAN DFPT permittivity and Born charges with their ground state (6 atoms, 128 k-points, further k-points of its own for the field's response): 41 s on 4 vCPUs (Intel Xeon).", "Our DFT code, RPA@r²SCAN dielectric matrix at one q-point with its ground state (6 atoms, 9 k-points, 1,113 empty bands, 150 eV screening cutoff): 21 s on 16 vCPUs (Intel Xeon).", "Our DFT code, DD-RSH-CAM single point (6 atoms, 128 k-points): 33 s on 16 vCPUs (Intel Xeon).", "Our DFT code, DD-RSH-CAM's screened stand-in single point with band energies (6 atoms, 128 k-points, bands at 3 k-points): 23 s on 16 vCPUs (AMD EPYC).", "Our DFT code, r²SCAN single point, 2 runs (6 atoms): 4 s (363 k-points) and 6 s (98 k-points) on 4 vCPUs.", "Our DFT code, r²SCAN single point with band energies, 3 runs (6 atoms): from 4 s (98 k-points, bands at 27 k-points) to 15 s (243 k-points, bands at 4 k-points) on 4 vCPUs, summing to 28 s.", "Our DFT code, HSE06 single point with band energies (6 atoms, 128 k-points, bands at 3 k-points): 21 s on 16 vCPUs (AMD EPYC).", "Our DFT code, r²SCAN DFPT Γ-point phonons, permittivity and Born charges with their ground state (6 atoms, 128 k-points, further k-points of its own for the field's response): 44 s on 4 vCPUs (AMD EPYC 9R45).", "pydefect, finite-size charge corrections, 31 runs: 2 to 4 s each on 4 vCPUs, summing to 68 s.", "Its runs, timed or not, include those on the perfect crystal, and the semilocal search for the defect's structures."]}}